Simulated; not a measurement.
{"formula": "Ba5Ru2O10", "space_group": "P6_3/mmc", "property": "surface energy and band edges", "of": {"face": "(1 0 -1 0)", "termination": "half a plane of Ba4O2, with 2 O at 0.13 Å beneath it as cut"}, "method": {"name": "r²SCAN on a slab, with HSE06 for the band edges that are marked so", "program": "dft", "known_error": "Magnets with a gap are untested, and on ten faces of other crystals ionisation energies were on average 0.8 eV too low in r²SCAN and 0.4 eV off in HSE06, and up to 1.7 and 1.1 too low."}, "notes": ["The slab was started in the crystal's magnetic order, and no other was tried at the face.", "The band edges are the crystal's own, and leave out the face's states in the gap.", "The moments are sizes, for each element's outermost atoms, however deep those lie. Each is within a sphere whose radius is about 0.4 of its atom's shortest bond, so a change in that bond at the face changes the value by that alone.", "The cut leaves half of one plane on each side, and a face that ends in a whole plane can have very different values.", "The cut breaks 24.3 Ba–O (2.42 to 3.02 Å) bonds per nm², besides 5.6 Ba–O (3.45 to 3.46 Å) contacts, for the two new faces together.", "The slab's atoms weren't shaken in DFT, so any distortion that orders the orbitals at the face may have been missed. In our tests with a U on six faces whose ions have a choice of orbitals, shaking lowered two surface energies, by 12 and 23%.", "The slab is bare and stoichiometric. A learned potential (PET-OMat) chose its cut and starting positions, from which r²SCAN relaxed it, with its middle held. A reconstruction may have been missed.", "The remaining notes are on the crystal's structure and ground state.", "A real form can lie above another if it is made at high pressure or temperature. DFT can also misrank two forms, as r²SCAN puts rutile above anatase, and hcp Co above bcc.", "r²SCAN can choose the wrong magnetic order, or give one to a crystal that really has none."], "caution": "Some of these results are doubtful; see the notes after them.", "structure": {"cell": {"a": 5.968, "c": 17.892}, "sites": [["Ba", "2c", "1/3", "2/3", 0.25], ["Ba", "4e", 0, 0, 0.1355], ["Ba", "4f", "1/3", "2/3", 0.0156], ["Ru", "4f", "1/3", "2/3", 0.6733], ["O", "2a", 0, 0, 0], ["O", "6h", 0.813, 0.626, 0.25], ["O", "12k", 0.4878, 0.9756, 0.6165]], "relaxed_in": "r²SCAN", "starting_structure": "a measured one from the Crystallography Open Database", "slab": {"atoms": 136, "thickness_A": 20.7, "surface_cell": {"a": 5.97, "b": 17.89, "gamma": 90.0}}}, "values": {"surface_energy_J_per_m2": 0.76, "ionisation_energy_eV": 3.24, "electron_affinity_eV": 1.96, "ionisation_energy_hse06_eV": 3.95, "electron_affinity_hse06_eV": 1.61, "gap_at_face_eV": 0.67, "filled_surface_states_above_valence_top_eV": 0.25, "empty_surface_states_below_conduction_bottom_eV": 0.35, "tensile_surface_stress_averaged_over_directions_N_per_m": 1.1, "outer_atoms_move_out_from_slab_middle_A": {"O": -0.93, "Ba": -0.19}, "moment_within_spheres_of_topmost_atoms_μB": {"Ru": 1.4}, "their_moment_within_spheres_in_the_crystal_μB": {"Ru": 1.44}}, "ground_state": {"method": "r²SCAN", "program": "dft", "energy_above_hull_meV_per_atom": 9, "magnetic_order": "antiferromagnetic"}, "notes_on_the_results": {"notes": ["Relaxing forms new Ba–O bonds of 2.45 Å in place of severed ones.", "Relaxed in the learned potential, the crystal itself gains a little by distorting, which may have lowered this surface energy by up to 0.04 J/m².", "The remaining notes are on the crystal's structure and ground state.", "The crystal lies 9 meV per atom above another structure of this formula, one built by analogy with a form of Ba₅Nb₂O₁₀, in space group C222_1.", "Without a U, the gap in r²SCAN of a compound with moments on an open d shell can be several times too narrow.", "The ground state leaves out spin–orbit coupling, which is strong on Ru, and can change or remove the moments, and with them the order and any gap."]}, "run_times": {"this_property": ["The learned potential PET-OMat, first guess at the structure, which DFT may not use (68 atoms): 8 s on 4 vCPUs (Intel Xeon).", "The learned potential PET-OMat, screening and relaxations of candidate slabs, 4 runs: from 2.7 min (at most 96 atoms, 1 face) to 8.8 min (at most 200 atoms, 3 faces) on 16 vCPUs (AMD EPYC), summing to 20 min.", "r²SCAN relaxation in a fixed cell, 4 runs (spin-polarised, cell with vacuum): from 5.8 min (68 atoms, 3 k-points, 7 steps) to 93 min (136 atoms, 6 k-points, 9 steps) on 16 vCPUs (AMD EPYC), summing to 2.2 h.", "r²SCAN relaxation in a fixed cell, 2 runs (spin-polarised, cell with vacuum): 89 min (204 atoms, 2 k-points, 11 steps) and 1.7 h (136 atoms, 8 k-points, 9 steps) on 32 vCPUs.", "r²SCAN single point, 3 runs (spin-polarised, cell with vacuum): from 7.1 min (136 atoms, 4 k-points) to 13 min (204 atoms, 4 k-points) on 32 vCPUs, summing to 33 min.", "r²SCAN single point, 8 runs (spin-polarised): from 1.8 min (68 atoms, 3 k-points, cell with vacuum) to 89 min (136 atoms, 8 k-points, cell with vacuum) on 16 vCPUs (AMD EPYC), summing to 1.8 h.", "r²SCAN single point with band energies, 2 runs (spin-polarised, cell with vacuum): 31 min (136 atoms, 10 k-points, bands at 18 k-points) and 54 min (204 atoms, 4 k-points, bands at 12 k-points) on 32 vCPUs (AMD EPYC).", "r²SCAN single point with band energies, 2 runs (spin-polarised): 80 s (68 atoms, 6 k-points, bands at 1 k-point) and 2.1 h (136 atoms, 8 k-points, bands at 18 k-points, cell with vacuum) on 16 vCPUs (AMD EPYC).", "HSE06 single point with band energies (68 atoms, 6 k-points, bands at 3 k-points, spin-polarised): 23 min on 32 vCPUs (AMD EPYC).", "HSE06 single point, 2 runs (68 atoms, spin-polarised, cell with vacuum): 26 min (3 k-points) and 45 min (6 k-points) on 32 vCPUs (AMD EPYC).", "Together these used 318 vCPU-hours.", "These runs were for 3 cuts of its faces together."]}}